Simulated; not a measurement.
{"formula": "La5Y3", "space_group": "P4/mmm", "property": "Bader charges", "method": {"name": "r²SCAN, with Bader's analysis of the density", "program": "our DFT code", "known_error": "In our tests on over 100 crystals, our DFT code's and VASP's mean charges of an element differed by 0.01 e in the median, and by about 0.3 e at most, in perchlorates, where our DFT code's match a calculation with all the electrons."}, "notes": ["Sites are numbered by element in the order of the structure's list, and are given only where an element's atoms differ by 0.05 e or more.", "A Bader charge is not an oxidation state: in a salt it's usually smaller, and in an alloy it also counts how the atoms share the space.", "Our own script averages the atoms' charges, and gives any maximum of the density on a bond between two like atoms of a non-metal or metalloid to those atoms.", "The remaining notes are on the crystal's structure and ground state.", "r²SCAN can give a metal moments that are too large, or that the real one lacks, and can choose the wrong order."], "caution": "Some of these results are doubtful; see the notes after them.", "values": {"mean_charges_e": null}, "structure": {"cell": {"a": 3.768, "c": 20.589}, "sites": [["La", "1a", 0, 0, 0], ["La", "2g", 0, 0, 0.2446], ["La", "2h", 0.5, 0.5, 0.3715], ["Y", "1b", 0, 0, 0.5], ["Y", "2h", 0.5, 0.5, 0.1215]], "relaxed_in": "r²SCAN", "starting_structure": "a calculated one from the Alexandria database"}, "ground_state": {"method": "r²SCAN", "program": "our DFT code", "energy_above_hull_meV_per_atom": 8, "magnetic_order": "antiferromagnetic"}, "notes_on_the_results": {"notes": ["A run for this analysis departs from the ground state's: a moment differs by 1.30 μB. So one of the two isn't converged, or they are in different states. For that reason its figures, which follow, don't count as the crystal's values.", "Bader charges, in e, as each element's mean: La +0.02 and Y −0.03.", "Where an element's atoms differ, their charges by site are: Y1 −0.08 and Y2 +0.00.", "The atoms' regions have mean volumes, in Å³, of: La 37.4 and Y 35.2."]}, "run_times": {"this_property": ["Our DFT code, r²SCAN single point with Bader charges, 2 runs (16 atoms, 196 k-points, spin-polarised): 5.2 to 11 min each on 16 vCPUs (Intel Xeon)."]}}